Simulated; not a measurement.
{"formula": "YZrAu6", "space_group": "Pmm2", "property": "relaxed structure and formation energy", "method": {"name": "r²SCAN", "program": "our DFT code", "known_error": "On alloys and other crystals with few anions or none in our tests, it missed measured formation enthalpies by 0.05 eV per atom and volumes by 1.5% on average. Its competing phases and elements may have used one too. Put on one zero, their energies agreed within 0.13 meV per atom in nine of ten, but about one magnetic run in fifty ended in another state."}, "notes": ["A learned potential took the relaxation's first steps, and DFT finished it. No distortion of lower symmetry was looked for, except any that an order of spins or orbitals brings, so the crystal may be unstable against one.", "The values with spin–orbit coupling rest on a further run, with no atom moved. All the others leave it out. In our tests on six compounds, our DFT code and VASP differed by 0.01 eV per atom on average in the coupling's effect on the formation energy.", "The hull is built from a list of measured and predicted phases of these elements, in the same method. Most of those were relaxed by a learned potential and then loosely by DFT, which in a few left the potential's cell as it was.", "In our tests the cohesive energies of 22 transition metals missed by 0.4 eV per atom on average, and a compound carries its elements' errors in proportion.", "The states at the Fermi level are averaged over about 0.1 eV.", "A label such as Au1 counts that element's sites, in the structure's order.", "The formation energy is relative to hcp Y (ferromagnetic in r²SCAN, unlike the real metal; the moments lower that metal by about 40 meV per Y atom), ω-Zr (lower in r²SCAN than its usual form) and fcc Au.", "Our list of phases has no other structure of this formula, so none was compared."], "values": {"formation_energy_eV_per_atom": -0.654, "energy_above_hull_meV_per_atom": 0, "cohesive_energy_eV_per_atom": 4.45, "band_gap_eV": 0.0, "states_at_fermi_level_per_eV_per_atom": 0.39, "unenhanced_sommerfeld_coefficient_mJ_per_K2_per_mol_of_atoms": 0.91, "density_g_per_cm3": 14.87, "volume_Å3_per_atom": 19.01, "magnetic_order": "none", "formation_energy_with_spin_orbit_eV_per_atom": -0.668, "band_gap_with_spin_orbit_eV": 0.0, "states_at_fermi_level_with_spin_orbit_per_eV_per_atom": 0.38, "dimensions_of_bonding": 3, "is_polar": true, "nearest_neighbours_Å": {"Au–Au": 2.87, "Zr–Au": 2.9, "Y–Au": 2.97}, "neighbours": {"Y": "12 Au at 2.97 to 3.09 Å [anticuboctahedron]", "Zr": "12 Au at 2.90 to 3.10 Å [anticuboctahedron]", "Au1": "8 Au (2 at 2.87, 2 at 2.92 and 4 at 3.02 Å), 2 Zr at 2.91 Å and 2 Y at 3.09 Å [anticuboctahedron]", "Au2": "8 Au (2 at 2.91, 2 at 3.01 and 4 at 3.07 Å), 2 Y at 2.97 Å and 2 Zr at 3.10 Å [anticuboctahedron]", "Au3": "8 Au at 2.87 to 3.29 Å, 2 Y at 2.98 and 3.01 Å and 2 Zr at 2.99 Å [anticuboctahedron]", "Au4": "2 Zr at 2.90 and 2.95 Å, 8 Au at 2.91 to 3.16 Å and 2 Y at 3.05 Å [anticuboctahedron]"}, "lowest_mixture_of_other_formulas": [{"formula": "YAu3", "space_group": "Pmmn", "share_of_atoms": 0.5, "formation_energy_eV_per_atom": -0.759, "structure_is_from": "the Materials Project"}, {"formula": "ZrAu3", "space_group": "Pmmn", "share_of_atoms": 0.5, "formation_energy_eV_per_atom": -0.548, "structure_is_from": "the Materials Project"}], "energy_above_that_mixture_meV_per_atom": 0}, "structure": {"cell": {"a": 4.911, "b": 6.189, "c": 5.004}, "sites": [["Y", "1a", 0, 0, 0], ["Zr", "1d", 0.5, 0.5, 0.3154], ["Au", "1b", 0, 0.5, 0.003], ["Au", "1c", 0.5, 0, 0.3339], ["Au", "2g", 0, 0.2656, 0.4969], ["Au", "2h", 0.5, 0.2556, 0.8221]], "relaxed_in": "r²SCAN", "before_relaxation": {"source": "a calculated one from the Open Quantum Materials Database", "space_group": "Pmm2", "cell": {"a": 4.961, "b": 6.174, "c": 5.061}, "sites": [["Y", "1a", 0, 0, 0], ["Zr", "1d", 0.5, 0.5, 0.3145], ["Au", "1b", 0, 0.5, 0.0029], ["Au", "1c", 0.5, 0, 0.3314], ["Au", "2g", 0, 0.2639, 0.4965], ["Au", "2h", 0.5, 0.2547, 0.8207]]}}, "notes_on_the_results": {"notes": ["No lower state came from starting with parallel or opposed spins."]}, "run_times": {"relaxation_and_ground_state": ["The learned potential PET-MAD, first guess at the structure, which DFT may not use (8 atoms): 13 s on 4 vCPUs (AMD EPYC).", "Our DFT code, r²SCAN single point, 8 runs (8 atoms): from 14 s (250 k-points, light settings) to 36 s (588 k-points) on 4 vCPUs (AMD EPYC), summing to 3.0 min.", "Our DFT code, r²SCAN single point, 4 runs (16 atoms, spin-polarised, light settings): from 19 s (5×5×5 k-mesh) to 24 s (100 k-points) on 16 vCPUs (AMD EPYC), summing to 87 s.", "Our DFT code, r²SCAN relaxation (8 atoms, 240 k-points, 5 steps): 14 s on 16 vCPUs (AMD EPYC).", "Our DFT code, r²SCAN single point with band energies (8 atoms, 300 k-points, bands at 270 k-points): 19 s on 16 vCPUs (AMD EPYC).", "Our DFT code, r²SCAN single point with density of states (8 atoms, 108 k-points, 864-point k-mesh for the density of states): 27 s on 4 vCPUs (AMD EPYC).", "Our DFT code, r²SCAN+SOC single point with density of states (8 atoms, 108 k-points, 864-point k-mesh for the density of states): 38 s on 16 vCPUs (AMD EPYC).", "Together these used 57 vCPU-minutes."]}}